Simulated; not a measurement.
{"formula": "C20H12Cd3N14S6", "space_group": "P-1", "property": "electric field gradients and quadrupole couplings", "method": {"name": "r²SCAN+rVV10", "program": "dft", "known_error": "In our tests on 74 crystals, 83 quadrupole couplings of various elements lay typically 10% from the measured ones, and within 25% four times in five, though small ones can be far off."}, "notes": ["The gradients are for atoms at rest. Vzz is the tensor's principal value of largest size. A coupling is the size of eQVzz/h, for the isotope's tabulated quadrupole moment Q (Stone, IAEA, INDC(NDS)-0833, 2021). A site's number counts its element's sites in the structure's order.", "Our tests had no ²H, and no ¹⁴N in a molecule. Where water or a CH₃, NH₃ or NH₄ group turns, a measured coupling is an average, and can be far smaller.", "The remaining notes are on the crystal's structure and ground state.", "The gap in r²SCAN+rVV10 is typically 20 to 30% too narrow, by our tests."], "caution": "Some of these results are doubtful; see the notes after them.", "values": {"sites": {"Cd1": {"Vzz_1e21_V_per_m2": -4.56, "asymmetry": 0.88}, "Cd2": {"Vzz_1e21_V_per_m2": 3.86, "asymmetry": 0.86}, "C1": {"Vzz_1e21_V_per_m2": -3.36, "asymmetry": 0.1}, "C2": {"Vzz_1e21_V_per_m2": -3.35, "asymmetry": 0.04}, "C3": {"Vzz_1e21_V_per_m2": -3.27, "asymmetry": 0.05}, "C4": {"Vzz_1e21_V_per_m2": 2.54, "asymmetry": 0.77}, "C5": {"Vzz_1e21_V_per_m2": -2.93, "asymmetry": 0.11}, "C6": {"Vzz_1e21_V_per_m2": 1.96, "asymmetry": 0.49}, "C7": {"Vzz_1e21_V_per_m2": 3.19, "asymmetry": 0.87}, "C8": {"Vzz_1e21_V_per_m2": -2.17, "asymmetry": 0.35}, "C9": {"Vzz_1e21_V_per_m2": 2.72, "asymmetry": 0.93}, "C10": {"Vzz_1e21_V_per_m2": -2.43, "asymmetry": 0.98}, "N1": {"Vzz_1e21_V_per_m2": -3.18, "asymmetry": 0.24, "Vzz_axis": "towards a neighbouring C", "isotope": "14N", "quadrupole_coupling_size_MHz": 1.57, "highest_NQR_line_MHz": 1.27}, "N2": {"Vzz_1e21_V_per_m2": -3.55, "asymmetry": 0.26, "Vzz_axis": "towards a neighbouring C", "isotope": "14N", "quadrupole_coupling_size_MHz": 1.75, "highest_NQR_line_MHz": 1.43}, "N3": {"Vzz_1e21_V_per_m2": -3.48, "asymmetry": 0.24, "Vzz_axis": "towards a neighbouring C", "isotope": "14N", "quadrupole_coupling_size_MHz": 1.72, "highest_NQR_line_MHz": 1.4}, "N4": {"Vzz_1e21_V_per_m2": -8.53, "asymmetry": 0.43, "Vzz_axis": "at 61° to its shortest bond (to C)", "isotope": "14N", "quadrupole_coupling_size_MHz": 4.21, "highest_NQR_line_MHz": 3.61}, "N5": {"Vzz_1e21_V_per_m2": -8.04, "asymmetry": 0.21, "Vzz_axis": "at 61° to its shortest bond (to C)", "isotope": "14N", "quadrupole_coupling_size_MHz": 3.97, "highest_NQR_line_MHz": 3.19}, "N6": {"Vzz_1e21_V_per_m2": -7.25, "asymmetry": 0.49, "Vzz_axis": "at 86° to its shortest bond (to C)", "isotope": "14N", "quadrupole_coupling_size_MHz": 3.58, "highest_NQR_line_MHz": 3.12}, "N7": {"Vzz_1e21_V_per_m2": 8.48, "asymmetry": 0.68, "Vzz_axis": "at 58° to its shortest bond (to C)", "isotope": "14N", "quadrupole_coupling_size_MHz": 4.19, "highest_NQR_line_MHz": 3.86}, "H1": {"Vzz_1e21_V_per_m2": 2.77, "asymmetry": 0.1, "isotope": "2H", "quadrupole_coupling_size_MHz": 0.191, "highest_NQR_line_MHz": 0.148}, "H2": {"Vzz_1e21_V_per_m2": 2.9, "asymmetry": 0.08, "isotope": "2H", "quadrupole_coupling_size_MHz": 0.2, "highest_NQR_line_MHz": 0.154}, "H3": {"Vzz_1e21_V_per_m2": 2.72, "asymmetry": 0.08, "isotope": "2H", "quadrupole_coupling_size_MHz": 0.188, "highest_NQR_line_MHz": 0.145}, "H4": {"Vzz_1e21_V_per_m2": 2.94, "asymmetry": 0.06, "isotope": "2H", "quadrupole_coupling_size_MHz": 0.203, "highest_NQR_line_MHz": 0.155}, "H5": {"Vzz_1e21_V_per_m2": 2.9, "asymmetry": 0.07, "isotope": "2H", "quadrupole_coupling_size_MHz": 0.2, "highest_NQR_line_MHz": 0.153}, "H6": {"Vzz_1e21_V_per_m2": 2.76, "asymmetry": 0.08, "isotope": "2H", "quadrupole_coupling_size_MHz": 0.191, "highest_NQR_line_MHz": 0.147}, "S1": {"Vzz_1e21_V_per_m2": 20.9, "asymmetry": 0.25, "isotope": "33S", "quadrupole_coupling_size_MHz": 35.0, "highest_NQR_line_MHz": 17.7}, "S2": {"Vzz_1e21_V_per_m2": 20.7, "asymmetry": 0.3, "isotope": "33S", "quadrupole_coupling_size_MHz": 34.8, "highest_NQR_line_MHz": 17.6}, "S3": {"Vzz_1e21_V_per_m2": 21.3, "asymmetry": 0.29, "isotope": "33S", "quadrupole_coupling_size_MHz": 35.8, "highest_NQR_line_MHz": 18.1}}}, "structure": {"cell": {"a": 6.865, "b": 8.427, "c": 13.747, "alpha": 86.9, "beta": 84.67, "gamma": 68.71}, "sites": [["Cd", "1a", 0, 0, 0], ["Cd", "2i", 0.1453, 0.5354, 0.6832], ["C", "2i", -0.0108, 0.7001, 0.4666], ["C", "2i", 0.1081, 0.3028, 0.1049], ["C", "2i", 0.2578, 0.8514, 0.7804], ["C", "2i", 0.2791, 0.8659, 0.1889], ["C", "2i", 0.3175, 0.9222, 0.3983], ["C", "2i", 0.3546, 0.8778, 0.4941], ["C", "2i", 0.3897, 0.3876, 0.8907], ["C", "2i", 0.4405, 0.7621, 0.2444], ["C", "2i", 0.4521, 0.7146, 0.0534], ["C", "2i", 0.5038, 0.2917, 0.5076], ["N", "2i", -0.0018, 0.6784, 0.5513], ["N", "2i", 0.047, 0.2379, 0.0472], ["N", "2i", 0.2375, 0.7519, 0.7297], ["N", "2i", 0.2872, 0.8398, 0.0942], ["N", "2i", 0.3967, 0.3639, 0.7952], ["N", "2i", 0.4342, 0.7837, 0.3443], ["N", "2i", 0.4564, 0.3493, 0.598], ["H", "2i", 0.1438, 0.9667, 0.2212], ["H", "2i", 0.2207, 0.0401, 0.3653], ["H", "2i", 0.2556, 0.49, 0.9228], ["H", "2i", 0.2885, 0.9561, 0.557], ["H", "2i", 0.4348, 0.3743, 0.4474], ["H", "2i", 0.4572, 0.6977, 0.9755], ["S", "2i", 0.0309, 0.2622, 0.6502], ["S", "2i", 0.1868, 0.4003, 0.1835], ["S", "2i", 0.283, 0.994, 0.849]], "relaxed_in": "r²SCAN+rVV10", "starting_structure": "a measured one from the Crystallography Open Database"}, "ground_state": {"method": "r²SCAN+rVV10", "program": "dft", "energy_above_hull_meV_per_atom": 275, "magnetic_order": "none"}, "notes_on_the_results": {"notes": ["By Löwdin's projections, N4's p orbital along the axis of Vzz holds 1.60 electrons, and the two across it 1.15 each on average; N5's p orbital along the axis of Vzz holds 1.60 electrons, and the two across it 1.17 each on average; N7's p orbital along the axis of Vzz holds 0.99 electrons, and the two across it 1.43 each on average. These counts move charge from anions to cations, so they compare only between sites with like neighbours, and to about 0.03 electron. In our tests such counts followed large changes of a gradient, but not always those of about 10%.", "Where the asymmetry is near 1, Vzz's sign and axis say little."]}, "run_times": {"this_property": ["r²SCAN+rVV10 single point with electric field gradients (55 atoms, 72 k-points): 46 s on 16 vCPUs (AMD EPYC).", "r²SCAN+rVV10 single point (55 atoms, 72 k-points): 61 s on 16 vCPUs (AMD EPYC).", "Together these used 29 vCPU-minutes."]}}